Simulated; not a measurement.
{"formula": "Ag2GeS3", "space_group": "Cmc2_1", "property": "a calculation that gave no result", "of": "the paramagnet's gap, local moments and mass enhancement, from its d electrons' repulsion", "method": {"name": "DFT+DMFT, starting from the crystal as relaxed in r²SCAN", "program": "Quantum ESPRESSO 7.5", "settings": {"double_counting": "fixed", "kelvin": 600, "anion_u": true}, "in_general": "Dynamical mean-field theory solves open d shells' density–density repulsion by quantum Monte Carlo, without magnetic order, spin–orbit coupling or correlations between atoms. It starts from DFT, with a fixed U lowering anions' p levels. U is from linear response (±0.5 eV), and J 70% of the atom's. Gaps are mostly within 1 eV of measurement (Fe₂O₃'s is nearly doubled), γ within about threefold. Some Mott insulators stay metallic. Its bands are r²SCAN's, or PBEsol's if that loop fails, lets a d count run away or loses a high spin. In our tests its gaps on r²SCAN's and PBEsol's bands differed by up to about 0.8 eV, either way. On r²SCAN's its γ was lower in 9 of 10 metals, typically by 15%, and so further below measurement in 8. On r²SCAN's bands over a third of the high-spin oxides of Mn, Fe and Co didn't settle, and so got no values. On PBEsol's, the fluoride MnF₂'s gap is 2 to 4 eV too narrow. Quantum ESPRESSO gives the bands and U. TRIQS gives the orbitals and lattice sums, and w2dynamics the Monte Carlo, which TRIQS repeats. Our own scripts run the loop, fit the self-energy, and derive gaps, masses and γ."}, "notes": ["Its times may leave out other runs that it had begun."], "structure": {"cell": {"a": 11.814, "b": 7.04, "c": 6.451}, "sites": [["Ag", "8b", 0.1549, 0.1475, 0], ["Ge", "4a", 0, 0.3407, 0.4713], ["S", "4a", 0, 0.3592, 0.8348], ["S", "8b", 0.1565, 0.1956, 0.3889]], "relaxed_in": "r²SCAN", "starting_structure": "a calculated one from the Materials Project"}, "notes_on_the_results": {"notes": ["In PBEsol without spin, the d shell of Ag has under 0.25 states in the nearest 1.5 eV of the filled bands or of the empty ones. That is this method's cut-off, so it finds no open shell to correlate."]}, "run_times": {"this_calculation": ["Quantum ESPRESSO, PBEsol ground state with its orbital projections (12 atoms): 32 s on 16 vCPUs (Intel Xeon)."]}}